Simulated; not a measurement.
{"formula": "K2BeSiSe4", "space_group": "Fddd", "property": "band gap", "method": {"name": "HSE06, without phonons or spin–orbit coupling, but for the values that name the coupling", "program": "dft", "known_error": "In our tests on 150 semiconductors to which it gave 1 to 4 eV, HSE06 missed the measured gap by 0.3 eV on average, and was up to about 1 eV too narrow in ionic ones."}, "notes": ["HSE06's band edges were sought on its k-mesh, at points where the ground state's bands lie at or near their edges, and where its own levels pointed to a narrower gap. So a place that symmetry doesn't fix is usually taken from those bands, and is only rough.", "Coordinates of k are in the reciprocal axes of the conventional cell."], "values": {"band_gap_eV": 3.1, "gap_type": "indirect", "valence_top_at": "Γ", "conduction_bottom_at": "near k = (0.32, 0.92, 0.94)", "least_direct_gap_eV": 3.28, "least_direct_gap_at": "near k = (0.52, 0.1, 0)", "band_gap_with_spin_orbit_eV": 3.09}, "structure": {"origin_choice": 2, "cell": {"a": 5.635, "b": 13.182, "c": 23.44}, "sites": [["K", "16g", 0.125, 0.125, 0.306], ["Be", "8a", 0.125, 0.125, 0.125], ["Si", "8b", 0.125, 0.125, 0.625], ["Se", "32h", 0.1239, 0.2796, 0.428]], "relaxed_in": "r²SCAN+rVV10", "starting_structure": "a calculated one from the Alexandria database"}, "ground_state": {"method": "r²SCAN+rVV10", "program": "dft", "energy_above_hull_meV_per_atom": 34, "band_gap_eV": 2.55, "magnetic_order": "none"}, "notes_on_the_results": {"notes": ["The gap with spin–orbit coupling is HSE06's, less the 0.01 eV that the coupling takes from the gap in r²SCAN on this structure."]}, "run_times": {"this_property": ["HSE06 single point with band energies (16 atoms, 30 k-points, bands at 6 k-points): 21 s on 16 vCPUs (AMD EPYC).", "r²SCAN single point, 2 runs (16 atoms): 11 s (20 k-points) and 31 s (120 k-points) on 4 vCPUs (Intel Xeon).", "r²SCAN single point with band energies, 3 runs (16 atoms, 20 k-points): from 12 s (bands at 42 k-points) to 17 s (bands at 30 k-points) on 16 vCPUs (Intel Xeon), summing to 42 s.", "r²SCAN+SOC single point with band energies (16 atoms, 20 k-points, with a search for the band edges over many further k-points): 20 s on 16 vCPUs (AMD EPYC).", "Together these used 25 vCPU-minutes.", "Of these, the runs added for a study of the band edges with spin–orbit coupling (methods run: r²SCAN, r²SCAN+SOC) used 19 vCPU-minutes.", "A calculation may also rest on runs that weren't added for it."]}}